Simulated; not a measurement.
{"formula": "BaAgGa3", "space_group": "I4mm", "property": "relaxed structure and formation energy", "method": {"name": "r²SCAN", "program": "dft", "known_error": "On alloys and other crystals with few anions or none in our tests, it missed measured formation enthalpies by 0.05 eV per atom and volumes by 1.5% on average. Its competing phases and elements may have used any of our builds. Put on one zero, their energies agreed within 0.13 meV per atom in nine of ten, but about one magnetic run in fifty ended in another state."}, "notes": ["A learned potential took the relaxation's first steps, and DFT finished it. No distortion of lower symmetry was looked for, except any that an order of spins or orbitals brings, so the crystal may be unstable against one.", "The hull is built from a list of measured and predicted phases of these elements, in the same method. Most of those were relaxed by a learned potential and then loosely by DFT, which in a few left the potential's cell as it was.", "In our tests the cohesive energies of 22 transition metals missed by 0.4 eV per atom on average, and a compound carries its elements' errors in proportion.", "The states at the Fermi level are averaged over about 0.1 eV.", "A label such as Ga1 counts that element's sites, in the structure's order.", "The formation energy is relative to bcc Ba, fcc Ag and α-Ga."], "structure": {"cell": {"a": 4.501, "c": 11.335}, "sites": [["Ba", "2a", 0, 0, 0], ["Ag", "2a", 0, 0, 0.3756], ["Ga", "2a", 0, 0, 0.6168], ["Ga", "4b", 0, 0.5, 0.2476]], "relaxed_in": "r²SCAN", "before_relaxation": {"source": "a calculated one from the Open Quantum Materials Database", "space_group": "I4mm", "cell": {"a": 4.573, "c": 11.347}, "sites": [["Ba", "2a", 0, 0, 0], ["Ag", "2a", 0, 0, 0.3747], ["Ga", "2a", 0, 0, 0.6154], ["Ga", "4b", 0, 0.5, 0.2471]]}}, "values": {"formation_energy_eV_per_atom": -0.404, "energy_above_hull_meV_per_atom": 29, "cohesive_energy_eV_per_atom": 3.09, "band_gap_eV": 0.0, "states_at_fermi_level_per_eV_per_atom": 0.39, "unenhanced_sommerfeld_coefficient_mJ_per_K2_per_mol_of_atoms": 0.93, "density_g_per_cm3": 6.57, "volume_Å3_per_atom": 22.96, "magnetic_order": "none", "dimensions_of_bonding": 3, "is_polar": true, "nearest_neighbours_Å": {"Ag–Ga": 2.68, "Ga–Ga": 2.7, "Ba–Ga": 3.45}, "neighbours": {"Ba": "12 Ga (4 at 3.45, 4 at 3.60 and 4 at 3.64 Å) and 4 Ag at 3.48 Å", "Ag": "5 Ga (4 at 2.68 and 1 at 2.73 Å) and 4 Ba at 3.48 Å", "Ga1": "4 Ga at 2.70 Å, 1 Ag at 2.73 Å and 4 Ba at 3.45 Å", "Ga2": "2 Ag at 2.68 Å, 6 Ga (2 at 2.70 and 4 at 3.18 Å) and 4 Ba (2 at 3.60 and 2 at 3.64 Å) [distorted cuboctahedron]"}, "lowest_mixture_of_other_formulas": [{"formula": "BaGa4", "space_group": "I4/mmm", "share_of_atoms": 0.7, "formation_energy_eV_per_atom": -0.509, "structure_is_from": "the Materials Project"}, {"formula": "BaAg5", "space_group": "P6/mmm", "share_of_atoms": 0.24, "formation_energy_eV_per_atom": -0.164, "structure_is_from": "the Materials Project"}, {"formula": "BaGa2", "space_group": "P6/mmm", "share_of_atoms": 0.06, "formation_energy_eV_per_atom": -0.577, "structure_is_from": "the Materials Project"}], "energy_above_that_mixture_meV_per_atom": 26}, "notes_on_the_results": {"notes": ["The crystal lies 29 meV per atom above another structure of this formula, one built by analogy with a form of SrAgGa₃, in space group Cmcm. That structure has a formation energy of −0.433 eV per atom and 22.8 Å³ per atom, and is listed with 10 atoms in its primitive cell. On its own mesh of k-points, that structure's gap is zero in r²SCAN.", "The relaxed crystal is itself among the listed phases, one from OQMD.", "No moments survive from a start with parallel spins."]}, "run_times": {"relaxation_and_ground_state": ["The learned potential PET-MAD, first guess at the structure, which DFT may not use (5 atoms): 13 s on 4 vCPUs (Intel Xeon).", "r²SCAN single point, 4 runs (5 atoms): from 3 s (256 k-points, light settings) to 8 s (864 k-points) on 4 vCPUs (AMD EPYC), summing to 22 s.", "r²SCAN relaxation (5 atoms, 400 k-points, 5 steps): 13 s on 4 vCPUs (AMD EPYC).", "r²SCAN relaxation (5 atoms, 864 k-points, 4 steps): 10 s on 16 vCPUs (Intel Xeon).", "r²SCAN single point with band energies (5 atoms, 400 k-points, bands at 184 k-points): 14 s on 4 vCPUs (AMD EPYC).", "Together these used 6.8 vCPU-minutes."]}}